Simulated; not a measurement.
{"formula": "Ra2LuCmO6", "space_group": "Fm-3m", "property": "magnetic ground state among collinear orders", "method": {"name": "r²SCAN", "program": "dft", "known_error": "On compounds of Ce, Yb and the actinides in our tests, it told rightly whether a magnet has a net moment or is an antiferromagnet in 29 of 41, and gave moments to 30 of 43 that have no magnetic order."}, "notes": ["The moments are spins alone, and a site's is that within a sphere whose radius is about 0.4 of its atom's shortest bond.", "The values with spin–orbit coupling rest on a further run, with no atom moved and the spins started along c. All the others leave it out.", "The polarisation is averaged over about 0.1 eV.", "Nearly all the compounds of Cm and Ra from which the hull is built are copies of like elements' compounds, so a missing competing phase is likelier than usual.", "A partly filled 5f shell has several states in r²SCAN, and a calculation can end in one that is up to 0.1 eV per atom above the lowest, with another gap and another ranking of the magnetic orders.", "The moments on curium are the spins alone, without the orbital moment, which opposes the spin and is usually as large or larger. The real moments on curium, and their order, may be quite different, or they may vanish.", "r²SCAN can choose the wrong magnetic order in a metal."], "caution": "Some of these results are doubtful; see the notes after them.", "values": {"magnetic_order": "ferromagnetic", "kind_of_order_is_decided_in_this_method": true, "net_moment_μB_per_formula_unit": 5.0, "magnetisation_T": 0.35, "site_moments_μB": {"Lu": -0.05, "Cm": 5.24, "O": -0.13}, "spin_polarisation_at_fermi_level_percent": 100, "whole_band_gap_of_the_insulating_spin_eV": 3.49, "with_spin_orbit": {"sizes_of_spin_moments_μB": {"Cm": 4.95}, "net_spin_moment_μB_per_formula_unit": 4.85}, "without_it_on_the_same_k_points": {"sizes_of_spin_moments_μB": {"Cm": 5.24}, "net_spin_moment_μB_per_formula_unit": 5.0}, "list_of_orders": [{"order": "parallel spins", "energy_meV_per_magnetic_atom": 0}, {"order": "spins opposed in 2/3 of the Cm–Cm pairs at 6.16 Å", "energy_meV_per_magnetic_atom": 23}, {"order": "spins opposed in 1/4 of the Cm–Cm pairs at 6.16 Å", "energy_meV_per_magnetic_atom": 64}, {"order": "spins opposed in half of the Cm–Cm pairs at 6.16 Å", "energy_meV_per_magnetic_atom": 168}]}, "structure": {"cell": {"a": 8.708}, "sites": [["Ra", "8c", 0.25, 0.25, 0.25], ["Lu", "4a", 0, 0, 0], ["Cm", "4b", 0.5, 0.5, 0.5], ["O", "24e", 0.2513, 0, 0]], "relaxed_in": "r²SCAN", "starting_structure": "a guess, made by putting other elements into another crystal's structure, with its cell estimated from like compounds, by learned potentials and a fit to DFT's volumes"}, "ground_state": {"method": "r²SCAN", "program": "dft", "energy_above_hull_meV_per_atom": 0}, "notes_on_the_results": {"notes": ["By their coarse meshes of k-points, the list's energies can be several meV off.", "This is the lowest state found from eight collinear starts. The list's distances and energies, per Cm, are from rougher runs with fewer k-points, on the structure relaxed from parallel spins. With the two compared states relaxed and with the full k-points, the best other state lies 9.5 meV per Cm higher.", "It is a half-metal, with its gap in the minority spin. r²SCAN puts the filled 5f levels of curium too high and the empty ones too low, which can close a gap, and then makes its magnetic order and spin polarisation unreliable. Such salts are usually insulators, so the real crystal may well have a gap."]}}